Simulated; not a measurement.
{"formula": "CsGeVI6", "space_group": "C2", "property": "relaxed structure and formation energy", "method": {"name": "r²SCAN+U+rVV10 (U = 1 eV on V)", "program": "our DFT code", "known_error": "On oxides and halides with a U in our tests, it missed measured formation enthalpies by 0.03 eV per atom and volumes by 2% on average. Its competing phases and elements may have used any of our builds. Put on one zero, their energies agreed within 0.13 meV per atom in nine of ten, but about one magnetic run in fifty ended in another state."}, "notes": ["A learned potential took the relaxation's first steps, and DFT finished it. No distortion of lower symmetry was looked for, except any that an order of spins or orbitals brings, so the crystal may be unstable against one.", "The values with spin–orbit coupling rest on a further run, with no atom moved and the spins started along c. All the others leave it out. In our tests on six compounds, our DFT code and VASP differed by 0.01 eV per atom on average in the coupling's effect on the formation energy.", "The hull is built from a list of measured and predicted phases of these elements, in the same method. Most of those were relaxed by a learned potential and then loosely by DFT, which in a few left the potential's cell as it was.", "The energies of the metals with a U, and of O₂, F₂ and Cl₂, each have a shift that is fitted to measured formation enthalpies.", "A label such as I1 counts that element's sites, in the structure's order.", "The crystal's structure is within 0.1 Å of space group P312.", "Our list of phases has no other structure of this formula, so none was compared.", "In our tests on five chlorides and bromides, the gap in r²SCAN with a U was up to 1.5 eV too narrow.", "With spin–orbit coupling a gap in r²SCAN+U+rVV10 is usually too narrow, so it needn't be nearer the real one than the gap without.", "r²SCAN+U+rVV10 can choose the wrong magnetic order, or give one to a crystal that really has none.", "With a U, an order of the d orbitals can distort a crystal far more than it really does."], "caution": "Some of these results are doubtful; see the notes after them.", "values": {"formation_energy_eV_per_atom": -0.712, "energy_above_hull_meV_per_atom": 95, "band_gap_eV": 0.42, "gap_is_direct": true, "least_direct_gap_eV": 0.42, "density_g_per_cm3": 4.17, "volume_Å3_per_atom": 45.03, "magnetic_order": "ferromagnetic", "kind_of_order_is_decided_in_this_method": false, "net_moment_μB_per_formula_unit": 2.0, "formation_energy_with_spin_orbit_eV_per_atom": -0.699, "band_gap_with_spin_orbit_eV": 0.3, "dimensions_of_bonding": 3, "is_polar": false, "nearest_neighbours_Å": {"V–I": 2.78, "Ge–I": 2.95, "Cs–I": 3.77}, "neighbours": {"Cs": "6 I (4 at 3.77 and 2 at 3.78 Å)", "Ge": "6 I (2 at 2.95, 2 at 2.96 and 2 at 2.97 Å) [GeI₆ octahedron, angles 81 to 94°]", "V": "6 I (4 at 2.78 and 2 at 2.79 Å) [VI₆ octahedron, angles 87 to 94°]", "I1": "1 V at 2.79 Å, 1 Ge at 2.95 Å (V–I–Ge 96°) and 1 Cs at 3.77 Å", "I2": "1 V at 2.78 Å, 1 Ge at 2.96 Å (V–I–Ge 96°) and 1 Cs at 3.77 Å", "I3": "1 V at 2.78 Å, 1 Ge at 2.97 Å (V–I–Ge 95°) and 1 Cs at 3.78 Å"}, "lowest_mixture_of_other_formulas": [{"formula": "GeI4", "space_group": "Pa-3", "share_of_atoms": 0.278, "formation_energy_eV_per_atom": -0.298, "structure_is_from": "the Materials Project"}, {"formula": "CsGeI3", "space_group": "R3m", "share_of_atoms": 0.278, "formation_energy_eV_per_atom": -0.933, "structure_is_from": "the Materials Project"}, {"formula": "CsVI3", "space_group": "P6_3/mmc", "share_of_atoms": 0.278, "formation_energy_eV_per_atom": -1.212, "structure_is_from": "the Materials Project"}, {"formula": "VI2", "space_group": "P-3m1", "share_of_atoms": 0.167, "formation_energy_eV_per_atom": -0.774, "structure_is_from": "the Materials Project"}], "energy_above_that_mixture_meV_per_atom": 95}, "structure": {"cell": {"a": 7.359, "b": 12.787, "c": 8.614, "beta": 90.03}, "sites": [["Cs", "2a", 0, 0, 0], ["Ge", "2b", 0, 0.3344, 0.5], ["V", "2b", 0, 0.6675, 0.5], ["I", "4c", 0.1389, 0.509, 0.6891], ["I", "4c", 0.1654, 0.8163, 0.6881], ["I", "4c", 0.1942, 0.1759, 0.6896]], "relaxed_in": "r²SCAN+U+rVV10 (U = 1 eV on V)", "before_relaxation": {"source": "a calculated one from the Alexandria database", "space_group": "P312", "cell": {"a": 7.517, "c": 8.707}, "sites": [["Cs", "1a", 0, 0, 0], ["Ge", "1d", "1/3", "2/3", 0.5], ["V", "1f", "2/3", "1/3", 0.5], ["I", "6l", 0.3772, 0.0202, 0.3147]]}}, "notes_on_the_results": {"notes": ["The crystal's relaxation began in space group P312 with 9 atoms in the primitive cell, and didn't keep that symmetry.", "Through its 6 I, Ge shares edges with 3 V. Through its 6 I, V shares edges with 3 Ge. That count leaves out Cs.", "The formation energy is relative to bcc Cs, diamond Ge, V's fitted energy and solid I₂.", "The magnetic order is undecided, since the lowest states are too close to rank with confidence.", "Occupations of the d shells' natural orbitals, out of 1 for each spin, with U = 1 eV on V: V, majority 0.99 × 2, 0.34 × 2, 0.24 and minority 0.23 × 2, 0.08, 0.05 × 2.", "The electrons with a U may settle in several states, and this is the lowest that a search found in this cell. The orbitals with a U have less symmetry than the starting structure, and the atoms were free to follow.", "The band gap is direct, at a point near k = (0.24, 0, 0.47). Both edges of the gap belong to the majority spin. The conduction bands are as low at a point near k = (0.2, 0, 0.13), to within 0.01 eV. Here k is in the reciprocal axes of the conventional cell.", "Spin–orbit coupling changes the gap by at most a third, and on average narrows the direct gaps by under a third of the least one, so the bands are taken not to be inverted by it."]}, "run_times": {"relaxation_and_ground_state": ["The learned potential PET-OMat, first guess at the structure, which DFT may not use (9 atoms): 8 s on 4 vCPUs (AMD EPYC).", "Our DFT code, r²SCAN+U+rVV10 single point, 16 runs (9 atoms): from 15 s (18 k-points, spin-polarised, light settings) to 90 s (3×3×3 k-mesh, spin-polarised) on 4 vCPUs, summing to 10 min.", "Our DFT code, r²SCAN+U+rVV10 single point, 9 runs (spin-polarised): from 9 s (9 atoms, 4×4×4 k-mesh, light settings) to 75 s (36 atoms, 16 k-points, light settings) on 16 vCPUs, summing to 4.4 min.", "Our DFT code, r²SCAN+U+rVV10 search for the lowest filling of the orbitals, 3 runs (9 atoms, spin-polarised, light settings): from 54 s (8 k-points) to 12 min (2×2×2 k-mesh) on 4 vCPUs (Intel Xeon), summing to 20 min.", "Our DFT code, r²SCAN+U+rVV10 relaxation, 7 runs (spin-polarised): from 28 s (9 atoms, 48 k-points, 2 steps) to 12 min (36 atoms, 48 k-points, 6 steps) on 16 vCPUs (Intel Xeon), summing to 20 min.", "Our DFT code, r²SCAN+U+rVV10 single point with band energies, 4 runs (9 atoms, spin-polarised): from 29 s (36 k-points, bands at 19 k-points) to 89 s (192 k-points, bands at 21 k-points) on 16 vCPUs (Intel Xeon), summing to 3.8 min.", "Our DFT code, r²SCAN+U+rVV10+SOC single point with band energies, 2 runs (9 atoms, 36 k-points): 61 s (bands at 19 k-points) and 80 s (with a search for the band edges over many further k-points) on 16 vCPUs (Intel Xeon).", "Together these used 10 vCPU-hours."]}}